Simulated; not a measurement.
{"formula": "CaZn2Al2", "space_group": "I4/mmm", "property": "orbital make-up of the electronic states", "method": {"name": "r²SCAN, with Löwdin's projections of the states", "program": "our DFT code", "known_error": "In our tests on 61 crystals, our DFT code and VASP agreed within 0.05 eV on a centre and 1 point on a share nine times in ten, but another choice of orbitals often changes a share by 10 to 60% of itself, and typically moves a centre by 0.1 eV, or by 0.3 for an early metal's d and 0.7 for a metal's p."}, "notes": ["Our DFT code projects the states on free atoms' orbitals, made orthogonal by Löwdin's method, and our own script averages over energy, so counts and shares are approximate.", "A shell's centre is the mean energy of the middle 80% of its filled states, over all its element's atoms, and its marks are the means around their 10% and 90% points. Its count includes its share of the bonds, so a formally empty shell has one too.", "In our tests against measurement (in arXiv:1505.05245 and arXiv:2007.11150), r²SCAN put the d states of Zn and Cd 1.6 to 3.2 eV too high.", "Energies are from the Fermi level, and states are counted down to −17 eV. A shell may have gaps between its marks, so its centre is a mean and needn't be a level. Weight in a distant band can pull a mark far out, and the centre too.", "Densities of states are of both spins, and are converged to about 5%, except beside narrow peaks and in dips. Those at the Fermi level are averaged over about 0.1 eV, so beside a steep edge they take in its tail.", "The rest of the states lies in shells that aren't named, such as most elements' outer s, or in no orbital, as between the atoms. Most metals' empty p shells aren't projected on, so their neighbours' counts and shares take in part of that weight.", "The empty d shell of Ca is projected on for the shares, and not for the counts.", "The d shell of Ca is wide enough to take in part of the neighbours' states, so its weight at the Fermi level can be too high."], "structure": {"cell": {"a": 4.11, "c": 11.241}, "sites": [["Ca", "2a", 0, 0, 0], ["Zn", "4e", 0, 0, 0.3907], ["Al", "4d", 0, 0.5, 0.25]], "relaxed_in": "r²SCAN", "starting_structure": "a calculated one from the Materials Project"}, "values": {"filled_shells": {"Zn 3d": {"electrons_per_atom": 9.9, "centre_eV": -7.56, "lower_mark_eV": -7.9, "upper_mark_eV": -7.2}, "Al 3p": {"electrons_per_atom": 2.9, "centre_eV": -3.01, "lower_mark_eV": -7.3, "upper_mark_eV": -0.6}}, "states_at_the_fermi_level_per_eV_per_atom": 0.34, "mean_states_per_eV_per_atom_in_ranges_from_the_fermi_level": {"−1.5 to 0 eV": 0.43, "−0.3 to 0 eV": 0.35, "0 to 0.3 eV": 0.33, "0 to 1.5 eV": 0.24}, "shares_at_the_fermi_level_percent": {"Al 3p": 45, "Ca 3d": 22, "Zn 3d": 1, "the rest": 32}, "states_at_the_fermi_level_per_eV_per_atom_of_its_element": {"Ca 3d": 0.37, "Zn 3d": 0.01, "Al 3p": 0.38}}, "ground_state": {"method": "r²SCAN", "program": "our DFT code", "energy_above_hull_meV_per_atom": 0, "magnetic_order": "none"}, "notes_on_the_results": {"notes": ["Within 1.5 eV of the Fermi level the density of states, per eV and atom and averaged over about 0.1 eV, is highest (0.54) at −1.20 eV. Within 1.5 eV of the Fermi level it is lowest (0.18) at +1.05 eV."]}, "run_times": {"this_property": ["Our DFT code, r²SCAN single point with density of states, 2 runs (5 atoms, 9×9×9 k-mesh, 17×17×17 k-mesh for the density of states): 13 to 14 s each on 4 vCPUs (AMD EPYC).", "Of these, the runs added for the analysis of the shells used 52 vCPU-seconds.", "Of these, the runs added for the analysis of the Fermi level used 56 vCPU-seconds."]}}